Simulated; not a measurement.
{"material": "amorphous Ge₃₄As₂₁Se₄₅", "nominal_atomic_percent": {"As": 21.0, "Ge": 34.0, "Se": 45.0}, "how_its_cells_were_made": "A learned potential (a NEP) cooled 6 melts of about 100 atoms (starting temperature 1200 K) at 0.7 K/ps, under 0.3 GPa, and another, PET-MAD, annealed them. VASP, in r²SCAN+rVV10 without spin, then relaxed each glass's atoms and volume at 0 K. The melts were cooled under a load, which was chosen to bring six trial glasses near their measured densities. So fast a quench leaves more disorder than a real glass has, and the composition may really crystallise or unmix.", "cell": "Number 2 of 6. One cell's values scatter about the glass's.", "atoms_in_the_cell": {"As": 22, "Ge": 35, "Se": 46}, "structure": {"method": "A learned potential's quench, last relaxed in r²SCAN+rVV10 by our DFT code.", "cubic_cell_side_angstrom": 14.162, "positions_angstrom": {"As": [[3.06, 0.22, 13.65], [14.04, 0.91, 3.8], [12.51, 4.9, 11.88], [12.62, 11.68, 1.77], [4.33, 6.45, 1.11], [10.49, 12.2, 4.63], [10.51, 6.12, 11.0], [10.99, 14.14, 6.13], [3.0, 8.38, 2.09], [10.52, 7.58, 13.01], [9.6, 5.94, 0.44], [6.01, 12.15, 7.22], [4.21, 4.65, 2.85], [11.9, 1.43, 2.71], [12.71, 6.52, 13.73], [7.73, 13.59, 4.18], [7.48, 14.02, 6.59], [5.36, 13.58, 3.4], [2.33, 5.11, 4.29], [11.68, 4.8, 1.01], [10.78, 2.03, 4.79], [13.4, 13.86, 5.89]], "Ge": [[3.36, 10.82, 12.71], [0.5, 5.56, 2.66], [0.29, 13.29, 2.11], [2.71, 7.49, 4.38], [0.04, 6.09, 10.55], [3.52, 12.18, 0.62], [5.78, 2.99, 8.77], [8.89, 1.07, 0.19], [4.67, 8.49, 10.76], [12.79, 11.31, 9.79], [5.99, 1.8, 6.59], [9.49, 6.85, 6.04], [10.96, 13.32, 2.51], [5.98, 6.09, 6.03], [6.93, 6.01, 0.7], [6.59, 3.01, 12.0], [9.17, 11.3, 10.38], [12.23, 8.48, 3.63], [14.13, 12.27, 12.82], [2.49, 4.67, 7.85], [4.68, 11.92, 5.14], [1.42, 7.13, 7.44], [0.66, 8.48, 11.0], [13.86, 1.7, 7.29], [10.62, 14.04, 11.48], [3.03, 0.04, 7.11], [8.44, 8.48, 3.09], [2.87, 3.62, 1.07], [12.4, 4.52, 7.49], [8.95, 4.7, 12.42], [8.12, 8.94, 12.79], [9.19, 0.53, 9.18], [8.49, 1.77, 3.92], [5.19, 9.71, 3.95], [1.57, 9.2, 8.84]], "Se": [[1.97, 12.18, 11.35], [13.23, 6.69, 8.36], [4.35, 8.16, 5.96], [7.17, 0.72, 12.83], [0.64, 8.14, 5.37], [5.58, 10.5, 12.01], [12.31, 5.64, 3.27], [3.9, 1.52, 1.32], [12.44, 2.67, 8.99], [10.77, 11.44, 8.6], [1.61, 1.22, 8.6], [10.16, 11.85, 12.46], [8.71, 6.22, 3.88], [8.34, 9.11, 10.32], [2.02, 4.86, 10.29], [3.89, 1.61, 5.51], [2.53, 8.52, 12.56], [0.68, 0.34, 14.16], [4.48, 2.3, 10.56], [12.85, 9.7, 11.58], [11.05, 1.39, 13.35], [3.26, 5.18, 13.49], [8.44, 2.83, 1.75], [5.68, 11.93, 1.56], [13.91, 3.68, 5.87], [7.64, 7.26, 7.43], [7.59, 12.98, 9.95], [6.76, 8.36, 1.45], [11.08, 8.54, 5.89], [7.52, 10.01, 4.66], [0.52, 3.57, 1.32], [2.06, 11.75, 2.42], [4.99, 5.3, 8.33], [10.4, 9.19, 2.03], [7.14, 3.33, 5.16], [10.12, 4.79, 7.14], [8.94, 13.14, 1.28], [3.73, 10.03, 9.07], [12.8, 11.25, 4.17], [13.09, 13.53, 10.85], [0.19, 11.0, 8.06], [7.98, 2.95, 9.78], [2.39, 12.35, 5.8], [7.14, 6.59, 12.4], [0.82, 7.6, 1.43], [4.68, 13.56, 8.66]]}}, "density": {"method": "The volume that VASP's r²SCAN+rVV10 gave after the learned potential's quench.", "known_error": "It was about 4% under the measured density in 32 chalcogenide glasses and films.", "g_per_cm3": 4.57}, "thermal_conductivity": {"method": "Calculated by the harmonic theory of Allen and Feldman, in r²SCAN+rVV10 without spin, by our plane-wave PAW DFT code. That relaxed the cell's atoms again at its volume, to 0.003 eV/Å, and found its force constants by perturbation theory, at 300 eV and Γ. They were interpolated to 4×4×4 wavevectors, with the long-ranged forces of the Born charges. A mode's diffusivity sums its couplings to the others by the heat flux, and we gave that sum's delta function a Gaussian's standard deviation of 0.42 meV, which is four spacings of the lower half of the modes. The modes have Bose–Einstein statistics, and the structure is frozen at every temperature. Anharmonicity, the long free paths of sound waves, any electrons' heat and a film's interfaces are left out.", "known_error": "It usually reads low, and it failed its check on changes. For about 35 chalcogenide glasses and films at room temperature, it gave a median of about 0.75 of the measured value, and 0.6 to 1.15 for eight in ten. Most bulk selenides read about 0.7, as did Ge₂Sb₂Te₅, the best-measured film, while one laboratory's films and two Te-rich glasses mostly read high. It followed the changes among bulk Ge–Ga–Se glasses, but among like tellurides it did worse than assuming none. Other temperatures are unchecked, and many such glasses soften or crystallise below 600 K.", "at_300_k_w_per_m_k": 0.167, "along_x_y_and_z_at_300_k_w_per_m_k": [0.197, 0.146, 0.158], "by_temperature_w_per_m_k": {"100 K": 0.148, "150 K": 0.159, "200 K": 0.163, "250 K": 0.165, "300 K": 0.167, "400 K": 0.168, "500 K": 0.169, "600 K": 0.169}}, "dielectric_response": {"method": "Perturbation theory in r²SCAN+rVV10 by our DFT code, on one shifted k-point, with the ions' part from the harmonic modes at Γ. One soft mode can dominate that part in a cell.", "known_error": "These weren't checked against measurements, and defect levels in a quenched cell's gap can inflate them. In 99 chalcogenide cells the electronic constant was a median 6% above that of a method in VASP, and the static one 9%. In this cell, the program warned that the k-points may be too few for this response.", "electronic_dielectric_constant": 9.3, "static_dielectric_constant": 14.0, "mean_born_charges_e": {"As": 0.13, "Ge": 2.1, "Se": -1.66}}, "run_times": ["r²SCAN+rVV10 relaxation, perturbation theory with a field and Allen–Feldman sums in our DFT code (103 atoms): 1,340 s on 16 vCPUs (AMD EPYC)."]}